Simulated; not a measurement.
{"material": "CaNiN", "space_group": "P4_2/mmc (131)", "method": "Plane-wave PAW DFT in our DFT code, on a perfect, fully ordered crystal, which may really be disordered, or stable only at another pressure or temperature. The main method, r²SCAN, relaxed it at 0 K within its space group, and searched its primitive cell for a lower electronic or magnetic state. Its Fermi surface is in r²SCAN, PBEsol, LAK (the meta-GGA of Lebeda, Aschebrock and Kümmel) and HSE06, all from that structure and any moments, with no further search. Spin–orbit coupling is left out unless it's named. The interpolated bands were cut into sheets at a row of energies, for a thermal mean at 295 K, and Chambers's formula was summed over the electrons' semiclassical orbits on them, without magnetic breakdown. Except in any section on phonons, the scattering isn't calculated. Every state is assumed to have either the same mean free path λ or the same relaxation time, whose size then cancels from the weak-field Hall coefficient. The Hall tensors for assumed scattering in r²SCAN, PBEsol, LAK and HSE06, at 295 and 0 K, and any bands' parts of them, come instead from further runs, in which our own code summed the weak-field limit of Chambers's formula over the sheets' triangles, with no orbits. Those sheets were cut at the usual accuracy.", "definitions": "The Hall tensor R is that of E = (R B) × J, and is negative for electrons. Its mean is a third of its trace. The Hall density is 1/|eR|, from that mean, and counts the carriers only for a single round pocket. ρλ is the resistivity times an equal path, and its mean is that of the mean conductivity. The Hall mobility is the size of the mean R over the mean resistivity, so in an anisotropic metal it mixes directions. It's left out where the anisotropy is extreme, or puts it above the mobility for every choice of axes. The ballistic conductance is per area of the named plane. x lies along a, y in the plane of a and b, and z at right angles to both.", "tests": "Our tests, as shares of a Hall tensor's largest component (or of 0.5e-10 m³/C, if that is more), for assumed scattering: in the main method, finer meshes and sheets moved about 4,000 metals' tensors at 0 K by a median 0.3%, about one in 100 by over 10%, and the worst by 56%. Our own sum over the triangles stands in for the orbits where the usual sheets failed, where ρλ differs over tenfold between directions, or where the tensors at 0 and 295 K lie very far apart. In PBEsol, VASP with BoltzTraP2 repeated 131 cells of up to 8 atoms within a median 2.5% for equal paths and 5% for equal times, though a tenth were over about 20% off, and the worst 73%. The finer settings moved the mean transverse magnetoresistance at 100 T nm by a median 0.3% of itself and up to 20%, where it's over 0.001%. HSE06's k-mesh is twice as coarse as the others', and neither it nor the phonons' meshes were tested.", "lab_check": "Our Hall coefficients missed their lab check, which was fixed beforehand for equal paths. In 15 nonmagnetic compounds at room temperature, two of them silicides and none an aluminide, the main method's differed from the measured ones by a median 59%, with one sign wrong, and 5 of 14 elements' signs were wrong too. For equal times the compounds' differed by 57%, with no sign wrong. With the phonons' own scattering they differed by 39%, with no sign wrong, in the 14 that gave a value. Most of the measurements are of films or were read off figures, and three doubtful ones were left out. Other studies of three of our worst misses, which we looked for only afterwards, differ from those used by up to tenfold and lie nearer to ours, so these figures may overstate our errors up to twofold.", "doubts": ["Some of these results are doubtful; see the notes after them."], "with_the_phonons'_scattering": "Its phonons weren't calculated, so its stability is unchecked too.", "Hall_coefficient_at_295_K_for_assumed_scattering_1e-10_m3_C": {"r²SCAN": {"equal_mean_free_paths": {"field along a": 3.11, "field along c": -0.077, "mean": 2.05}, "equal_relaxation_times": {"field along a": 3.56, "field along c": 0.131, "mean": 2.41}}, "PBEsol": {"equal_mean_free_paths": {"field along a": 3.43, "field along c": -0.1, "mean": 2.26}, "equal_relaxation_times": {"field along a": 4.18, "field along c": 0.115, "mean": 2.82}}, "LAK": {"equal_mean_free_paths": {"field along a": 3.04, "field along c": -0.07, "mean": 2.0}, "equal_relaxation_times": {"field along a": 3.43, "field along c": 0.125, "mean": 2.33}}, "HSE06": {"equal_mean_free_paths": {"field along a": 1.88, "field along c": -0.031, "mean": 1.24}, "equal_relaxation_times": {"field along a": 1.77, "field along c": 0.243, "mean": 1.26}}}, "its_mean_for_equal_paths": {"sign": "All 4 methods with a value have it positive, though they share that assumption.", "range_across_methods_1e-10_m3_C": 1.02, "as_percent_of_their_mean_size": 54.0}, "from_that_mean": {"r²SCAN": {"sign": "as of holes", "Hall_density_1e22_per_cm3": 3.05, "Hall_density_per_atom": 0.445}, "PBEsol": {"sign": "as of holes", "Hall_density_1e22_per_cm3": 2.77, "Hall_density_per_atom": 0.404}, "LAK": {"sign": "as of holes", "Hall_density_1e22_per_cm3": 3.11, "Hall_density_per_atom": 0.454}, "HSE06": {"sign": "as of holes", "Hall_density_1e22_per_cm3": 5.02, "Hall_density_per_atom": 0.732}}, "by_band_in_r²SCAN_for_equal_paths": {"about": "The bands near the Fermi level, upwards in energy, but for those with next to no part. Two that a screw axis sticks together on a face of the zone count as one.", "bands": [{"percent_of_the_conductivity": 5.5, "part_of_the_mean_Hall_coefficient_1e-10_m3_C": 0.786}, {"percent_of_the_conductivity": 11.5, "part_of_the_mean_Hall_coefficient_1e-10_m3_C": 2.0}, {"percent_of_the_conductivity": 42.2, "part_of_the_mean_Hall_coefficient_1e-10_m3_C": -0.367}, {"percent_of_the_conductivity": 40.9, "part_of_the_mean_Hall_coefficient_1e-10_m3_C": -0.371}]}, "magnetoresistance": {"about": "The rise of the resistivity in a field, in % and to no finer than 0.001, for equal paths. It depends only on the field times the path. A mean is over fields and currents along x, y and z. These values have no lab check.", "transverse_mean": {"r²SCAN": {"100 T nm": 0.94, "1000 T nm": 28.0}, "PBEsol": {"100 T nm": 1.0, "1000 T nm": 26.0}, "LAK": {"100 T nm": 0.92, "1000 T nm": 28.0}, "HSE06": {"100 T nm": 0.76, "1000 T nm": 27.0}}, "longitudinal_mean": {"r²SCAN": {"100 T nm": 0.42, "1000 T nm": 4.8}, "PBEsol": {"100 T nm": 0.4, "1000 T nm": 4.9}, "LAK": {"100 T nm": 0.42, "1000 T nm": 4.7}, "HSE06": {"100 T nm": 0.55, "1000 T nm": 6.1}}, "in_r²SCAN_at_100_T_nm": {"field along x": {"current along x": 0.055, "current along y": 0.034, "current along z": 1.9}, "field along y": {"current along x": 0.034, "current along y": 0.055, "current along z": 1.9}, "field along z": {"current along x": 0.93, "current along y": 0.93, "current along z": 1.2}}}, "Fermi_surface": {"r²SCAN": {"rho_lambda_1e-16_ohm_m2": {"along a": 9.43, "along c": 343.0, "mean": 14.0}, "mean_speed_1e5_m_s": 4.68, "ballistic_conductance_1e15_S_m2": {"(001)": 0.0653, "(100)": 0.604, "(110)": 0.737, "(101)": 0.542, "(111)": 0.695}}, "PBEsol": {"rho_lambda_1e-16_ohm_m2": {"along a": 9.56, "along c": 278.0, "mean": 14.1}, "mean_speed_1e5_m_s": 4.5, "ballistic_conductance_1e15_S_m2": {"(001)": 0.0709, "(100)": 0.601, "(110)": 0.726, "(101)": 0.539, "(111)": 0.685}}, "LAK": {"rho_lambda_1e-16_ohm_m2": {"along a": 9.38, "along c": 367.0, "mean": 13.9}, "mean_speed_1e5_m_s": 4.66, "ballistic_conductance_1e15_S_m2": {"(001)": 0.064, "(100)": 0.606, "(110)": 0.741, "(101)": 0.544, "(111)": 0.699}}, "HSE06": {"rho_lambda_1e-16_ohm_m2": {"along a": 9.24, "along c": 544.0, "mean": 13.7}, "mean_speed_1e5_m_s": 5.86, "ballistic_conductance_1e15_S_m2": {"(001)": 0.0616, "(100)": 0.616, "(110)": 0.751, "(101)": 0.552, "(111)": 0.708}}}, "at_0_K": {"Hall_coefficient_1e-10_m3_C": {"r²SCAN": {"equal_mean_free_paths": {"field along a": 3.04, "field along c": -0.074, "mean": 2.0}, "equal_relaxation_times": {"field along a": 3.47, "field along c": 0.147, "mean": 2.36}}}, "largest_change_of_a_component_with_finer_meshes_and_sheets_in_r²SCAN": {"equal_mean_free_paths": {"1e-10_m3_C": 0.011, "percent_of_the_largest_component": 0.4}, "equal_relaxation_times": {"1e-10_m3_C": 0.009, "percent_of_the_largest_component": 0.2}}}, "copper_calculated_likewise": {"Hall_coefficient_at_295_K_1e-10_m3_C": {"with_the_phonons'_scattering": {"r²SCAN": -0.399, "PBEsol": -0.389, "RPBE": -0.477}, "equal_mean_free_paths": {"r²SCAN": -0.357, "PBEsol": -0.358, "LAK": -0.35, "HSE06": -0.375}, "equal_relaxation_times": {"r²SCAN": -0.452, "PBEsol": -0.453, "LAK": -0.444, "HSE06": -0.472}}, "transverse_magnetoresistance_at_100_T_nm_percent": {"r²SCAN": 0.027, "PBEsol": 0.027, "LAK": 0.027, "HSE06": 0.028}}, "structure_in_r²SCAN": {"conventional_cell": {"lengths_A": [3.528, 3.528, 7.0354], "angles_deg": [90.0, 90.0, 90.0]}, "primitive_vectors_A": [[3.528, 0.0, 0.0], [0.0, 3.528, 0.0], [0.0, 0.0, 7.0354]], "fractional_sites": [["Ca", 0.0, 0.0, 0.25], ["Ca", 0.0, 0.0, 0.75], ["Ni", 0.5, 0.5, 0.0], ["Ni", 0.5, 0.5, 0.5], ["N", 0.0, 0.5, 0.0], ["N", 0.5, 0.0, 0.5]]}, "notes_on_the_results": {"doubts": ["In HSE06 the program warned of a possible lower state, with a gap or unpaired spins, though true metals can get that warning too. None was searched for.", "For a field along at least one axis, the Hall coefficient's sign depends on the scattering.", "In r²SCAN its ρλ differs 36-fold between directions, so a polycrystal's Hall coefficient can lie far from this mean.", "In r²SCAN, PBEsol, LAK and HSE06 it conducts so poorly in some direction that the Hall components with the current or the Hall voltage along it, and so their mean, may be numerically unsure."]}, "run_times": ["r²SCAN relaxation of the crystal, with a search for lower electronic states, in our DFT code (6 atoms): 118 s on 32 vCPUs (AMD EPYC).", "r²SCAN Fermi sheets at 295 K, with their orbits in a magnetic field, in our DFT code (6 atoms): 143 s on 16 vCPUs (Intel Xeon).", "r²SCAN Fermi sheets at 0 K, with their orbits in a magnetic field, in our DFT code, 2 runs (6 atoms): 27 to 30 s each on 16 vCPUs (Intel Xeon).", "PBEsol Fermi sheets at 295 K, with their orbits in a magnetic field, in our DFT code (6 atoms): 85 s on 16 vCPUs (AMD EPYC 9755).", "LAK Fermi sheets at 295 K, with their orbits in a magnetic field, in our DFT code (6 atoms): 77 s on 16 vCPUs (AMD EPYC).", "HSE06 Fermi sheets at 295 K, with their orbits in a magnetic field, in our DFT code (6 atoms): 71 s on 16 vCPUs (AMD EPYC).", "r²SCAN Fermi sheets at 295 K, for the sum over their triangles, in our DFT code (6 atoms): 35 s on 16 vCPUs (Intel Xeon).", "PBEsol Fermi sheets at 295 K, for the sum over their triangles, in our DFT code (6 atoms): 25 s on 16 vCPUs (AMD EPYC).", "LAK Fermi sheets at 295 K, for the sum over their triangles, in our DFT code (6 atoms): 83 s on 16 vCPUs (Intel Xeon).", "HSE06 Fermi sheets at 295 K, for the sum over their triangles, in our DFT code (6 atoms): 81 s on 16 vCPUs (AMD EPYC).", "r²SCAN Fermi sheets at 0 K, for the sum over their triangles, in our DFT code (6 atoms): 19 s on 16 vCPUs (AMD EPYC)."]}